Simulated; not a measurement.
{"film": "amorphous Ga–Zn oxide (Ga:Zn = 2:1)", "defect": "an oxygen vacancy", "series": "Oxygen vacancies in amorphous Ga–Zn oxide (Ga:Zn = 2:1), from site to site", "method": "Plane-wave PAW DFT in our DFT code, at the one k-point (¼, ¼, ¼) and at the film's own fixed lattice. r²SCAN found the structures, with the middle of a smooth cutoff at 330 eV in the searches and then at 540 eV. HSE06, DD-PBE0 and HISS are single points at those structures, at 510 eV. DD-PBE0 has 1/ε∞ = 0.313 of exact exchange, by the film's calculated ε∞, and HISS is a double range-separated hybrid. An even number of electrons was relaxed without spin, and then tested for a lower magnetic state in r²SCAN, but in the hybrids only at saddles with a narrow gap. \"HSE06, relaxed\" is no single point, but has each structure converged again in HSE06. At each charge DFT relaxed starting structures about the site, and for a full shell that stayed there a learned potential proposed more. The lowest form at the site was taken, which needn't be the lowest in the cell. Where hops were searched, it then settled, step by step, into any lower minimum that it reaches with its electrons kept, either over less than 0.2 eV or, if that minimum is no hop away, by a way no higher than its lowest hop. Values are for the settled form unless they say otherwise. A vacancy lies at that O site of the perfect film which is left over when all O are matched to those by the least movement, so it can move while trapped electrons stay on some of the same metals. An ionised one often settles at another site, and its main level then includes that move. Annealing, which wasn't done, would let an ionised one find lower sites and the glass close up further about it, and so raise its levels. A formation energy has the Fermi level at the conduction edge, counts O from ½O₂ and H from ½H₂ at rest, and has Kumagai and Oba's correction for a charge's images. A level (q/q′) is the Fermi level at which those charges tie. Levels are counted from the same method's conduction edge in the perfect cell, with its atoms at rest, so a negative one is in the gap and a positive one in the band. That edge is at Γ, from a 2×2×2 mesh. Electrons that spread over more than a quarter of the atoms are the band's, and give no value. Atoms' shares and charges, lengths and harmonic wavenumbers are r²SCAN's. A free energy adds the ideal gas and three modes for each atom that comes or goes, and no other change in the film's vibrations or edges. To see whether the glass itself had relaxed, each full shell's form was undone, with any missing O put back in the best of up to 25 holes. A form one hop away wasn't, and may include such a gain. It's the end of one of the lowest few hops, and others may end lower. In, Ga and Zn count as bonded to O within 2.65, 2.35 and 2.5 Å, and to H within 2.45, 2.2 and 2.25. A bond to O is broken or made if it passes that by 0.15 Å on both sides. Coordinates are in Å from the O, the vacant site, the H or the middle of two H.", "film's_making": "The film is modelled by 8 cubic, periodic and stoichiometric cells of 168 atoms, with no surface and no hydrogen of their own. A learned potential cooled each from a melt, at 10 K/ps from 1,900 to 700 K, at no pressure. r²SCAN relaxed the cells to zero pressure, though a cube keeps a shear stress of about 1 GPa, and aged them: it put a vacancy (neutral, and +2) or a proton at each O, or a hydride beside each metal atom, relaxed, undid that and relaxed again, and kept any form that was over 0.04 eV lower with no O–O or metal–metal bond. A wider search can still find lower ones. A sputtered or ALD film isn't made so, and its structure may differ.", "known_errors": "At 34 sites r²SCAN's search was repeated with twice the effort and another seed. Of their 60 forms, 49 kept their energy within 0.05 eV. Seven came out lower, by up to 0.4 eV (about 30% of r²SCAN's gap), and four higher, by up to 0.75. Forms in five compositions were relaxed again in cells eight times as large, in r²SCAN at the lower cutoff and with no new search. Some bare vacancies then gave their electrons to the band, and fell by 0.4 to 1.5 eV (30% of r²SCAN's gap or more), so the small cell can hold forms that a film wouldn't. They were all three neutral ones whose filled level lay within 0.3 eV of the conduction edge, three of 13 from there to 0.7, and seven of nine at +1 within 0.6, but none of 13 deeper forms. With electrons kept at the defect, 39 levels moved by 0.05 eV (root mean square; 4% of that gap), and 81 formation energies by 0.06, but 20 others, in which more than five atoms move over 0.5 Å, by 0.18 (15%). At the same structures, 16 r²SCAN levels differed in VASP by 0.04 eV, and 40 formation energies by 0.07 (root mean squares; 3 and 5% of the gap). From each method's conduction edge, 29 levels lay on average 0.57 eV higher in r²SCAN than in the RPA with G₀W₀'s edge, and 0.40 higher in HSE06 (19 and 14% of G₀W₀'s gap). DD-PBE0's and HISS's differed from the RPA's by 2 and 5% of it (root mean squares), though their gaps are 17% wider. Where the ionised vacancy barely stays at its site, how far it settles depends on the search. ", "lab_check": "We found no measured thermodynamic level or formation energy of this defect in an amorphous film, so those and their trends with composition are unchecked. In crystalline ZnO, each method makes the vacancy deep, with no stable +1 charge, as is observed. Its filled level's depth there was 32% (1.0 eV) less than its absorption peak's energy in HSE06, which misses our bar of 0.8 eV, and 9 to 11% less in DD-PBE0 and HISS. With no bar set, 53 neutral vacancies' filled levels in amorphous InGaZnO₄ were compared with the mean optical depths of states in two sorts of transistor, which were put down to vacancies only by comparison with DFT. On average HSE06's were 17 and 31% too shallow, DD-PBE0's 36 and 13% too deep, and HISS's within 15%. HSE06's gap of amorphous InGaZnO₄ is 21% under measured ones, and DD-PBE0's and HISS's are 8 to 9% over.", "cell": {"atoms": "Ga48 Zn24 O96", "side_Å": 12.84, "film's_density_g/cm³": 5.08}, "site": "cell 6, site 112 (Ga3), an O that was chosen at random, apart from its cell's others", "that_O_in_the_perfect_film": {"its_metals_(and_how_many_O_each_has)": "Ga at 1.85 Å (4 O), Ga at 1.90 Å (5 O), Ga at 1.90 Å (4 O)", "Bader_charge_e": -1.32, "electron's_potential_energy_over_the_mean_at_O_eV": -0.21, "atoms_within_3.5_Å_xyz": "O 0.00 0.00 0.00; Ga -1.83 -0.09 -0.21; Ga 1.27 1.04 -0.96; Ga 0.87 0.24 1.67; O 2.27 1.14 0.84; O -0.59 -2.65 0.46; O 0.43 2.78 -0.16; O -2.63 0.71 1.21; O 2.52 -0.20 -1.65; O 0.58 -1.19 2.73; O -0.07 1.55 2.62; O 0.64 1.63 -2.61; O -2.50 0.91 -1.74; O -2.71 -1.61 -0.83; O -0.71 -1.00 -3.11; Ga 0.81 -3.30 -0.43"}, "cell's_gap_eV": {"r²SCAN": 2.04, "HSE06": 3.28, "DD-PBE0": 4.63, "HISS": 4.24, "HSE06, relaxed": 3.31}, "calculated_static_permittivity_in_the_correction": 10.4, "charges": [{"charge": "+2", "starting_structures": "29, of which 3 went to another place or bonding", "film's_change": {"furthest_move": "Ga by 1.42 Å", "move_over_0.5_Å": "5 Ga, 1 Zn and 2 O", "bonds_broken": "2 Ga–O and 1 Zn–O", "bonds_made": "5 Ga–O and 1 Zn–O"}, "atoms_within_3.5_Å_xyz": "O -0.63 -2.42 0.34; O 0.63 2.64 -0.23; Ga 1.36 0.37 2.33; Ga 1.84 1.55 -1.31; O -0.11 1.43 2.48; O -2.57 0.75 1.07; O 2.45 1.12 1.06; O 2.62 -0.09 -1.57; O 0.69 -1.26 2.76; Ga -3.24 -0.11 -0.34; Zn -1.71 0.39 2.75; Ga -0.29 2.96 1.44; Ga 0.75 -3.24 -0.47; Zn -0.77 -2.48 2.23; O 0.85 1.84 -2.84", "formation_energy_eV": {"r²SCAN": 4.54, "HSE06": 4.91, "DD-PBE0": 6.09, "HISS": 5.94, "HSE06, relaxed": 4.94}, "of_which_the_images'_correction_in_r²SCAN_eV": 0.43}, {"charge": "+1", "starting_structures": "7, of which 1 gave electrons to the conduction band", "trapped_electrons": {"of_the_highest_filled_level": "Ga with 3 O has 19% (and gains 0.44 e), Ga with 3 O has 17% (and gains 0.31 e)", "closest_of_those_metals": "Ga–Ga at 2.80 Å, against 3.31 in the perfect film"}, "film's_change": {"furthest_move": "O by 1.28 Å", "move_over_0.5_Å": "3 O, 3 Zn and 2 Ga", "bonds_broken": "2 Ga–O and 5 Zn–O", "bonds_made": "2 Ga–O and 5 Zn–O"}, "trapped_electrons'_Kohn–Sham_level_eV": {"r²SCAN": -2.0, "HSE06": -2.87, "DD-PBE0": -4.12, "HISS": -3.66, "HSE06, relaxed": -2.76}, "formation_energy_eV": {"r²SCAN": 4.97, "HSE06": 5.22, "DD-PBE0": 5.95, "HISS": 6.05, "HSE06, relaxed": 5.23}, "of_which_the_images'_correction_in_r²SCAN_eV": 0.14}, {"charge": "0", "starting_structures": "26, of which 4 gave electrons to the conduction band", "trapped_electrons": {"of_the_highest_filled_level": "Ga with 3 O has 18% (and gains 0.66 e), Ga with 3 O has 18% (and gains 0.53 e)", "closest_of_those_metals": "Ga–Ga at 2.43 Å, against 3.31 in the perfect film"}, "film's_change": {"furthest_move": "O by 1.34 Å", "move_over_0.5_Å": "5 O, 3 Zn and 2 Ga", "bonds_broken": "2 Ga–O and 6 Zn–O", "bonds_made": "2 Ga–O and 5 Zn–O"}, "atoms_within_3.5_Å_xyz": "Ga 0.26 0.39 1.22; Ga -1.80 0.00 -0.02; O 1.76 1.27 0.37; O 0.48 -1.00 2.45; O -0.49 -2.64 0.39; Ga 2.05 1.40 -1.45; O 0.11 1.79 2.48; O -2.49 0.97 -1.70; O -2.70 -1.53 -0.63; O -0.64 -0.96 -2.98; O 0.69 1.72 -2.63; O 2.68 -0.27 -1.84; O -0.84 3.15 -0.05; O -2.94 0.92 1.18; Zn -0.87 -2.46 2.23", "trapped_electrons'_Kohn–Sham_level_eV": {"r²SCAN": -1.66, "HSE06": -2.49, "DD-PBE0": -3.69, "HISS": -3.18, "HSE06, relaxed": -2.49}, "formation_energy_eV": {"r²SCAN": 3.52, "HSE06": 3.38, "DD-PBE0": 3.52, "HISS": 3.75, "HSE06, relaxed": 3.38}, "a_lower_form_one_hop_away": {"hop": "the vacancy moves", "barrier_in_r²SCAN_eV": 1.88, "formation_energy_eV": {"r²SCAN": 3.09, "HSE06": 2.92, "DD-PBE0": 3.06, "HISS": 3.33, "HSE06, relaxed": 2.92}}}], "level_(+2/0)_from_the_conduction_edge_eV": {"r²SCAN": -0.51, "HSE06": -0.76, "DD-PBE0": -1.28, "HISS": -1.09, "HSE06, relaxed": -0.78}, "that_level_with_the_lower_forms_one_hop_away_eV": {"r²SCAN": -0.73, "HSE06": -0.99, "DD-PBE0": -1.52, "HISS": -1.3, "HSE06, relaxed": -1.01}, "stable_charge_at_the_conduction_edge,_before_any_hop": {"r²SCAN": "0", "HSE06": "0", "DD-PBE0": "0", "HISS": "0", "HSE06, relaxed": "0"}, "those_methods_agree_on_it": true, "levels_with_every_charge_at_the_chosen_site_eV": {"(+2/+1)": {"r²SCAN": 0.43, "HSE06": 0.32, "DD-PBE0": -0.14, "HISS": 0.11, "HSE06, relaxed": 0.29}, "(+1/0)": {"r²SCAN": -1.45, "HSE06": -1.84, "DD-PBE0": -2.42, "HISS": -2.3, "HSE06, relaxed": -1.85}}, "correlation_energy_U_there,_the_second_electron's_level_less_the_first's_eV": {"r²SCAN": -1.88, "HSE06": -2.16, "DD-PBE0": -2.28, "HISS": -2.41, "HSE06, relaxed": -2.14}, "notes": ["At charge 0, the film doesn't go back once the defect is undone, but in r²SCAN stays 0.09 eV over where it began."], "note_on_the_runs": "A run of rough relaxations has up to four, with the time of all and the steps of the longest.", "run_times": ["rough r²SCAN relaxations of a search, in our DFT code, 44 runs (167 to 168 atoms): 83 to 1,324 s each on 4 vCPUs (AMD EPYC, Intel Xeon).", "relaxations with a learned potential, and not DFT, 2 runs (167 atoms): 6 to 7 s each on one shared H100.", "r²SCAN relaxation and single point, in our DFT code, 5 runs (167 to 168 atoms): 210 to 1,301 s each on 8 vCPUs (AMD EPYC, Intel Xeon).", "single points in HSE06, DD-PBE0, HISS, with the search for lower states, in our DFT code, 4 runs (167 to 168 atoms): 40 to 162 s each on one H100.", "HSE06 relaxation and single point, in our DFT code, 4 runs (167 to 168 atoms): 20 to 72 s each on one H100.", "the molecule O₂ in each method, in our DFT code (2 atoms): 43 s on one H200.", "r²SCAN force constants by finite differences, in our DFT code (168 atoms): 173 s on 8 vCPUs (AMD EPYC).", "single points in r²SCAN, HSE06, DD-PBE0, HISS, with the search for lower states, in our DFT code (168 atoms): 120 s on one H100.", "single points in HSE06, with the search for lower states, in our DFT code (168 atoms): 36 s on one H100."]}